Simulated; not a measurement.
{"formula": "Ag2O(SO4)", "space_group": "C2/m", "property": "electronic permittivity and Born charges", "method": {"name": "HSE06 perturbation theory, with the ions held, on the structure from r²SCAN", "program": "dft", "known_error": "In our tests of HSE06 on 19 crystals without moments, the electronic permittivity was typically 2% from the measured one, and at worst 35% too low."}, "notes": ["The structure's stability wasn't tested in HSE06."], "caution": "Some of these results are doubtful; see the notes after them.", "structure": {"cell": {"a": 10.129, "b": 6.877, "c": 7.872, "beta": 121.15}, "sites": [["Ag", "4e", 0.25, 0.25, 0], ["Ag", "4i", 0.0937, 0, 0.2502], ["S", "4i", 0.4276, 0, 0.702], ["O", "4i", 0.1428, 0, 0.9879], ["O", "4i", 0.3382, 0, 0.7987], ["O", "4i", 0.3315, 0, 0.4847], ["O", "8j", 0.0285, 0.3211, 0.7579]], "relaxed_in": "r²SCAN", "starting_structure": "a calculated one from the Open Quantum Materials Database"}, "values": {"electronic_permittivity": null, "refractive_index": null, "principal_refractive_indices": null, "birefringence": null, "reflectance_below_the_gap": null, "electronic_polarisability_Å3_per_formula_unit": null, "electronic_permittivity_tensor": null, "born_charges_e": null}, "ground_state": {"method": "r²SCAN", "program": "dft", "energy_above_hull_meV_per_atom": 89, "magnetic_order": "none"}, "notes_on_the_results": {"notes": ["The numbers that follow are only as calculated, and are too unsure to count as results. The response to a field didn't converge with the k-points of our usual mesh, and no finer one was run.", "Electronic permittivity ε∞, with the ions held: 11.52 along b, and from 3.47 to 11.22 in the plane of a and c, with a mean of 8.74. Well below the gap and above the vibrations, the mean gives a refractive index of 2.956, and the birefringence is 1.531.", "Born charges in e, as means over directions, with their range over an element's sites: Ag +1.43 to +2.64, S +4.81, O −2.09 to −1.59.", "Where the gap without exact exchange is narrow or closed, as it is here, HSE06's electronic permittivity can be far off.", "The remaining notes are on the crystal's structure and ground state.", "In r²SCAN, a gap as narrow as this crystal's is often half the real one, or less."]}, "run_times": {"this_property": ["HSE06 single point (16 atoms, 45 k-points): 16 s on 16 vCPUs (AMD EPYC).", "HSE06 DFPT permittivity and Born charges with their ground state (16 atoms, 45 k-points): 24 min on 32 vCPUs (Intel Xeon).", "Together these used 13 vCPU-hours."]}}